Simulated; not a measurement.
{"formula": "BaAl2O4", "space_group": "P6_322", "property": "infrared spectrum", "method": {"name": "r²SCAN, from the harmonic vibrations at Γ and the Born charges", "program": "dft", "known_error": "In our tests of r²SCAN on 200 measured infrared and Raman lines of 41 crystals, half of the frequencies were within 1.6% and nine in ten within 7%, soft ones worst, but no intensity was compared with a measurement."}, "notes": ["By symmetry, the optical modes are 2A1 + 7E2, seen in Raman spectra alone; 4A2, seen in infrared spectra alone; 6E1, seen in both Raman and infrared spectra; and 4B1 + 3B2, seen in neither.", "The lines are at their harmonic, transverse frequencies. Stability away from Γ wasn't calculated. Only some are described one by one, mostly the strongest. Intensities are areas, averaged over directions and for a mole of the formula as it's written. A relative one has the largest as 100, and is null where symmetry forbids the line. Brackets give the direction of the field that is absorbed. Only the main shares of the kinetic energy are given. A line with no motion named may still stretch bonds.", "The remaining notes are on the crystal's structure and ground state.", "The gap in r²SCAN is typically 20 to 30% too narrow, by our tests."], "values": {"infrared_active_lines": 10, "strongest_line_cm-1": 842, "its_intensity_km_per_mol": 1364, "total_intensity_km_per_mol": 4233, "highest_polar_longitudinal_frequency_cm-1": 980, "lines": [{"frequency_cm-1": 63, "symmetry": "E1 (⊥ c)", "relative_intensity": 7, "raman_active": true, "kinetic_energy": "O 91%"}, {"frequency_cm-1": 107, "symmetry": "A2 (∥ c)", "relative_intensity": 13, "raman_active": false, "kinetic_energy": "Ba 46%, O 33%, Al 21%"}, {"frequency_cm-1": 130, "symmetry": "E1 (⊥ c)", "relative_intensity": 13, "raman_active": true, "kinetic_energy": "O 42%, Ba 39%, Al 19%"}, {"frequency_cm-1": 402, "symmetry": "A2 (∥ c)", "relative_intensity": 30, "raman_active": false, "kinetic_energy": "O 66%, Al 34%"}, {"frequency_cm-1": 416, "symmetry": "E1 (⊥ c)", "relative_intensity": 29, "raman_active": true, "kinetic_energy": "Al 51%, O 48%"}, {"frequency_cm-1": 639, "symmetry": "E1 (⊥ c)", "relative_intensity": 50, "raman_active": true, "kinetic_energy": "Al 73%, O 27%", "motion": "stretches Al–O"}, {"frequency_cm-1": 807, "symmetry": "A2 (∥ c)", "relative_intensity": 30, "raman_active": false, "kinetic_energy": "O 88%", "motion": "stretches Al–O"}, {"frequency_cm-1": 842, "symmetry": "E1 (⊥ c)", "relative_intensity": 100, "raman_active": true, "kinetic_energy": "O 72%, Al 28%", "motion": "stretches Al–O"}, {"frequency_cm-1": 922, "symmetry": "A2 (∥ c)", "relative_intensity": 32, "raman_active": false, "kinetic_energy": "O 87%", "motion": "stretches Al–O"}, {"frequency_cm-1": 970, "symmetry": "B1", "relative_intensity": null, "raman_active": false, "kinetic_energy": "O 80%, Al 20%", "motion": "stretches Al–O"}], "all_absorbing_lines_cm-1": [63, 107, 130, 354, 402, 416, 639, 807, 842, 922], "their_relative_intensities": [7, 13, 13, 6, 30, 29, 50, 30, 100, 32]}, "structure": {"cell": {"a": 5.203, "c": 8.894}, "sites": [["Ba", "2b", 0, 0, 0.25], ["Al", "4f", "1/3", "2/3", 0.0541], ["O", "2c", "1/3", "2/3", 0.25], ["O", "6g", 0.6463, 0, 0]], "relaxed_in": "r²SCAN", "starting_structure": "a calculated one from the Materials Project"}, "ground_state": {"method": "r²SCAN", "program": "dft", "energy_above_hull_meV_per_atom": 0, "magnetic_order": "none"}, "notes_on_the_results": {"notes": ["The Born charges, as means over directions and each element's atoms, are 2.64 for Ba, 2.48 for Al and −1.90 for O."]}, "run_times": {"this_property": ["r²SCAN DFPT Γ-point phonons, permittivity and Born charges with their ground state (14 atoms, 75 k-points): 64 s on 16 vCPUs (AMD EPYC)."]}}